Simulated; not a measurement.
{"formula": "MgTiZn2", "space_group": "P4/mmm", "property": "magnetic ground state among collinear orders", "method": {"name": "r²SCAN", "program": "dft", "known_error": "On metals with no moment on V to Ni or in an f shell in our tests, it told rightly whether a magnet has a net moment or is an antiferromagnet in 4 of 7, gave moments to 7 of 18 that have no magnetic order, and made weak magnets' moments several times too large. Its competing phases and elements may have used any of our builds. Put on one zero, their energies agreed within 0.13 meV per atom in nine of ten, but about one magnetic run in fifty ended in another state."}, "notes": ["The moments are spins alone, and a site's is that within a sphere whose radius is about 0.4 of its atom's shortest bond.", "The polarisation is averaged over about 0.1 eV.", "r²SCAN can give a metal moments that are too large, or that the real one lacks, and can choose the wrong order."], "caution": "Some of these results are doubtful; see the notes after them.", "values": {"magnetic_order": "ferromagnetic", "kind_of_order_is_decided_in_this_method": false, "net_moment_μB_per_formula_unit": 1.0, "magnetisation_T": 0.18, "site_moments_μB": {"Ti": 0.79}, "spin_polarisation_at_fermi_level_percent": 3, "list_of_orders": [{"order": "parallel spins", "energy_meV_per_magnetic_atom": 0}, {"order": "spins opposed in 1/4 of the Ti–Ti pairs at 2.96 Å, half at 4.18 Å and none at 7.39 Å", "energy_meV_per_magnetic_atom": 2.4}, {"order": "spins opposed in none of the Ti–Ti pairs at 2.96 Å, none at 4.18 Å and all at 7.39 Å", "energy_meV_per_magnetic_atom": 12.5}, {"order": "spins opposed in half of the Ti–Ti pairs at 2.96 Å, all at 4.18 Å and none at 7.39 Å", "energy_meV_per_magnetic_atom": 29}, {"order": "spins opposed in all of the Ti–Ti pairs at 2.96 Å, none at 4.18 Å and all at 7.39 Å (0.5 μB on Ti)", "energy_meV_per_magnetic_atom": 53}]}, "structure": {"cell": {"a": 2.957, "c": 7.391}, "sites": [["Mg", "1a", 0, 0, 0], ["Ti", "1b", 0, 0, 0.5], ["Zn", "2h", 0.5, 0.5, 0.2549]], "relaxed_in": "r²SCAN", "starting_structure": "a calculated one from the Alexandria database"}, "ground_state": {"method": "r²SCAN", "program": "dft", "energy_above_hull_meV_per_atom": 47}, "notes_on_the_results": {"notes": ["By their coarse meshes of k-points, the list's energies can be several meV off.", "The magnetic order is undecided, since the lowest states are too close to rank with confidence. One of them has opposed spins and no net moment, and the values are for another.", "This is the lowest state found from nine collinear starts. The list's distances and energies, per Ti, are from rougher runs with fewer k-points, on the structure relaxed from parallel spins. With the two compared states relaxed and with the full k-points, the best other state lies 1.6 meV per Ti higher. The list leaves out further states, from +34 up."]}}